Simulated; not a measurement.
{"formula": "Tl2O3", "space_group": "Ia-3", "property": "electric field gradients and quadrupole couplings", "method": {"name": "r²SCAN", "program": "our DFT code", "known_error": "In our tests on 74 crystals, 83 quadrupole couplings of various elements lay typically 10% from the measured ones, and within 25% four times in five, though small ones can be far off."}, "notes": ["The gradients are for atoms at rest. Vzz is the tensor's principal value of largest size. A coupling is the size of eQVzz/h, for the isotope's tabulated quadrupole moment Q (Stone, IAEA, INDC(NDS)-0833, 2021). A site's number counts its element's sites in the structure's order.", "Spin–orbit coupling is left out, which can move the gradients at and beside Tl. In our tests it moved some heavy elements' by next to nothing, and Bi's in Bi₂Se₃ by over half.", "We haven't compared a gradient at Tl1 and Tl2 with measurement, so the known error doesn't cover it."], "caution": "Some of these results are doubtful; see the notes after them.", "values": {"sites": {"Tl1": {"Vzz_1e21_V_per_m2": 16.2, "asymmetry": 0.0}, "Tl2": {"Vzz_1e21_V_per_m2": 12.5, "asymmetry": 0.8}, "O": {"Vzz_1e21_V_per_m2": 2.91, "asymmetry": 0.69, "Vzz_axis": "towards a neighbouring Tl", "isotope": "17O", "quadrupole_coupling_size_MHz": 1.8, "highest_NQR_line_MHz": 0.501}}}, "structure": {"cell": {"a": 10.604}, "sites": [["Tl", "8a", 0, 0, 0], ["Tl", "24d", 0.2831, 0, 0.25], ["O", "48e", 0.0958, 0.1387, 0.6329]], "relaxed_in": "r²SCAN", "starting_structure": "a measured one from the Crystallography Open Database"}, "ground_state": {"method": "r²SCAN", "program": "our DFT code", "energy_above_hull_meV_per_atom": 0, "magnetic_order": "none"}, "notes_on_the_results": {"notes": ["By Löwdin's projections, O's p orbital along the axis of Vzz holds 1.58 electrons, and the two across it 1.66 each on average. These counts move charge from anions to cations, so they compare only between sites with like neighbours, and to about 0.03 electron. In our tests an imbalance of under 0.2 electron followed the gradient poorly.", "At Tl1 and Tl2, a coarser mesh of k-points may change the gradient by up to a quarter, or by 0.04 × 10²¹ V/m² where it is small.", "The remaining notes are on the crystal's structure and ground state.", "Only estimates put some other structures of this formula higher, so one may still be lower. They rest partly on a stored DFT result in ABINIT's r²SCAN, shifted by a fit to the scale of our DFT code's r²SCAN, and partly on a structure that a learned potential relaxed, and DFT didn't.", "The ground state's bands, in r²SCAN, touch or overlap only slightly, and that functional can close a real gap.", "Spin–orbit coupling takes the ground state's density of states at the Fermi level from 0.05 to 0.00 per eV per atom."]}, "run_times": {"this_property": ["Our DFT code, r²SCAN single point with electric field gradients, 2 runs (40 atoms): 11 s (5×5×5 k-mesh) and 14 s (6×6×6 k-mesh) on 16 vCPUs (AMD EPYC).", "Our DFT code, r²SCAN single point (40 atoms, 6×6×6 k-mesh): 25 s on 16 vCPUs (AMD EPYC).", "Together these used 13 vCPU-minutes."]}}